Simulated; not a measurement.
{"formula": "Fe3Cr2Sn(PO4)6", "space_group": "P1", "property": "Bader charges", "method": {"name": "r²SCAN+U (U = 2.5 eV on Fe and 1 eV on Cr), with Bader's analysis of the density", "program": "our DFT code", "known_error": "In our tests on over 100 crystals, our DFT code's and VASP's mean charges of an element differed by 0.01 e in the median, and by about 0.3 e at most, in perchlorates, where our DFT code's match a calculation with all the electrons."}, "notes": ["Sites are numbered by element in the order of the structure's list, and are given only where an element's atoms differ by 0.05 e or more.", "A Bader charge is not an oxidation state: in a salt it's usually smaller, and in an alloy it also counts how the atoms share the space.", "Our own script averages the atoms' charges, and gives any maximum of the density on a bond between two like atoms of a non-metal or metalloid to those atoms.", "Electrons between the atoms, as in an electride, count as an atom's unless the density has a maximum there.", "The values leave out spin–orbit coupling.", "The remaining notes are on the crystal's structure and ground state.", "r²SCAN+U can choose the wrong magnetic order, or give one to a crystal that really has none.", "With a U, an order of the d orbitals can distort a crystal far more than it really does."], "caution": "The crystal's structure or ground state is in some doubt; see the notes after the results.", "structure": {"cell": {"a": 8.366, "b": 8.449, "c": 8.542, "alpha": 60.73, "beta": 61.06, "gamma": 61.51}, "sites": [["Fe", "1a", 0, 0, 0], ["Fe", "1a", 0.2129, 0.2087, 0.2015], ["Fe", "1a", 0.5011, 0.5004, 0.5025], ["Cr", "1a", 0.3566, 0.3545, 0.3518], ["Cr", "1a", 0.8595, 0.8584, 0.8578], ["Sn", "1a", 0.7157, 0.7125, 0.7069], ["P", "1a", 0.1149, 0.8, 0.386], ["P", "1a", 0.3046, 0.6033, 0.9026], ["P", "1a", 0.4036, 0.1078, 0.8052], ["P", "1a", 0.6013, 0.9123, 0.3121], ["P", "1a", 0.8096, 0.3971, 0.1054], ["P", "1a", 0.907, 0.306, 0.6006], ["O", "1a", 0.0401, 0.8338, 0.2398], ["O", "1a", 0.1053, 0.7588, 0.9201], ["O", "1a", 0.1063, 0.2985, 0.442], ["O", "1a", 0.1852, 0.9589, 0.3367], ["O", "1a", 0.2507, 0.0298, 0.8539], ["O", "1a", 0.2743, 0.6005, 0.4036], ["O", "1a", 0.2982, 0.4447, 0.1007], ["O", "1a", 0.35, 0.5352, 0.7474], ["O", "1a", 0.3679, 0.1773, 0.9556], ["O", "1a", 0.4146, 0.2642, 0.605], ["O", "1a", 0.4395, 0.1098, 0.2988], ["O", "1a", 0.4598, 0.6781, 0.8609], ["O", "1a", 0.5338, 0.7485, 0.3696], ["O", "1a", 0.6084, 0.4099, 0.2616], ["O", "1a", 0.6093, 0.9516, 0.7877], ["O", "1a", 0.6693, 0.8859, 0.4626], ["O", "1a", 0.7493, 0.3492, 0.5326], ["O", "1a", 0.7556, 0.9287, 0.1167], ["O", "1a", 0.7949, 0.5999, 0.9462], ["O", "1a", 0.8558, 0.2457, 0.0314], ["O", "1a", 0.8655, 0.4611, 0.6706], ["O", "1a", 0.9222, 0.1095, 0.7597], ["O", "1a", 0.9616, 0.7839, 0.5872], ["O", "1a", 0.9638, 0.3614, 0.1739]], "relaxed_in": "r²SCAN+U (U = 2.5 eV on Fe and 1 eV on Cr)", "starting_structure": "a calculated one from the Materials Project"}, "values": {"mean_charges_e": {"Fe": 2.05, "Cr": 1.81, "Sn": 2.75, "P": 3.9, "O": -1.5}, "charges_of_unlike_sites_e": {"Cr1": 1.96, "Cr2": 1.67}, "mean_basin_volumes_Å3": {"Fe": 7.6, "Cr": 10.2, "Sn": 9.5, "P": 2.8, "O": 15.1}}, "ground_state": {"method": "r²SCAN+U", "program": "our DFT code", "energy_above_hull_meV_per_atom": 71, "magnetic_order": "ferrimagnetic", "kind_of_order_is_decided_in_this_method": false}, "notes_on_the_results": {"notes": ["The remaining notes are on the crystal's structure and ground state.", "The crystal's relaxation began in space group R3 with 36 atoms in the primitive cell, and didn't keep that symmetry.", "The magnetic order is undecided, since the lowest states are too close to rank with confidence.", "The ground state's Fermi level lies less than 0.1 eV above a gap of about 1.4 eV, with 1 electron between them for every 36 atoms.", "The crystal comes out as a metal with its U, which suits insulators: a U favours moments, and an order of charges or orbitals that would open a gap can be missed."]}, "run_times": {"this_property": ["Our DFT code, r²SCAN+U single point with Bader charges (36 atoms, 6×6×6 k-mesh, spin-polarised): 9.6 min on 16 vCPUs (AMD EPYC)."]}}